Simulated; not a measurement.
{"formula": "Sr2Pt(OH)8", "space_group": "P2_1/c", "property": "point defect", "of": {"defect": "Cr on Pt's site"}, "method": {"name": "r²SCAN supercell at one k-point, searched from several starting structures in PBEsol, corrected for its size, and set against HSE06's band edges", "program": "VASP 6.6.1, with our DFT code for the band edges and the permittivity, and pydefect 0.10.1 for the correction", "known_error": "Twenty-nine levels of Ti to Cu, nearly all in tetrahedral semiconductors, were 0.2 eV from measured ones on average, but both in gaps of over 3.5 eV were 0.8 too high; formation energies were 0.5 eV off for Schottky and Frenkel pairs, nearly all in halides, and a like calculation of neutral oxygen vacancies was 0.8 eV off."}, "notes": ["Charges from +2 to −2 were calculated, in a supercell of 114 atoms whose images lie 10.0 Å apart. There, at one mean-value k-point, away from Γ, VASP relaxed 22 defect structures with PBEsol, and then, with r²SCAN, the best at each charge that the defect held. A relaxation stops, often at its first step in the second functional, once it is predicted to gain under 4 meV more in the first or 8 meV in the second, and that gain is counted. One that runs out of steps may have up to 50 meV left. The size correction (after Kumagai and Oba) uses a static permittivity of 6.8 to 9.0 by axis.", "The band edges are HSE06's, by our DFT code, 4.6 eV apart. Aligned by the mean electrostatic potential, HSE06's valence-band top lies 1.00 eV below r²SCAN's, and its conduction-band bottom 0.54 eV above r²SCAN's, whose gap is 3.03 eV with the supercell's settings. These values leave out spin–orbit coupling, which narrows the ground state's gap by 0.02 eV. Unless it is said below, a deep level stays put while those edges move, so its depth changes by that edge's shift.", "Only the nearest neighbours are listed, so longer bonds may be left out.", "The remaining notes are on the crystal's structure and ground state.", "In our tests on compounds of Rh, Ir, Pd, Pt or Au with oxygen or a halogen, the gap in r²SCAN was typically 30 to 50% narrower than HSE06's, which may itself be too wide."], "caution": "Some of these results are doubtful; see the notes after them.", "structure": {"cell": {"a": 5.973, "b": 11.013, "c": 5.987, "beta": 113.07}, "sites": [["Sr", "4e", 0.2726, 0.1277, 0.6049], ["Pt", "2a", 0, 0, 0], ["O", "4e", 0.0173, 0.1691, 0.8747], ["O", "4e", 0.118, 0.5616, 0.2478], ["O", "4e", 0.3471, 0.0263, 0.2354], ["O", "4e", 0.4423, 0.7298, 0.4725], ["H", "4e", 0.1471, 0.6924, 0.734], ["H", "4e", 0.2398, 0.6253, 0.3354], ["H", "4e", 0.3643, 0.7396, 0.0751], ["H", "4e", 0.4106, 0.0872, 0.1586]], "relaxed_in": "r²SCAN", "starting_structure": "a calculated one from the Materials Project"}, "values": {"stable_charges": null, "transition_levels": null, "formation_energy_with_fermi_level_at_valence_band_top_eV": null, "formation_energy_with_fermi_level_in_mid_gap_eV": null}, "ground_state": {"method": "r²SCAN", "program": "our DFT code", "energy_above_hull_meV_per_atom": 0, "magnetic_order": "none"}, "notes_on_the_results": {"notes": ["The defect's levels aren't settled, since at a charge of +2, +1, 0, −1 and −2 a run didn't finish or didn't settle.", "The study goes on without counting those runs of the defect, so none of the numbers below is settled. That leaves no calculated state at a charge of +2, +1 and −2, though one there may be stable. It may lie far lower, so any formation energy below may be far too high, and any charge beyond those that were calculated is a guess. As the Fermi level rises through the gap, the defect's charge goes from 0 to −1. (0/−1) lies 2.10 eV above the valence-band top and 2.47 eV below the conduction-band bottom.", "At a charge of 0, with two unpaired electrons and 94% of the atoms' spin on one Cr, it has 6 O at 1.90 to 1.94 Å and 4 H at 2.41 Å, where Pt had 6 O at 2.02 Å and 4 H at 2.45 Å. At a charge of −1, with three unpaired electrons and 99% of the atoms' spin on one Cr, it has 6 O at 2.01 Å and 4 H at 2.44 Å, where Pt had 6 O at 2.02 Å and 4 H at 2.45 Å.", "Formation energy, not settled: 0.35 eV with the Fermi level in mid-gap (0.53 eV at the valence-band top and −1.94 eV at the conduction-band bottom), under the conditions of growth that favour the defect most, with chemical potentials, counted from the elements at 0 K, of −4.62 eV for Cr and 0.00 eV for Pt, in equilibrium with elemental Pt, solid SrCrO₄ from the Materials Project, solid Sr(OH)₂·H₂O from the Materials Project and solid Sr(OH)₂·8H₂O from the Materials Project. Where the energy is below zero, the defect would form until it had moved the Fermi level.", "At a charge of 0 the defect can capture an electron from the conduction-band bottom, which frees 2.47 eV. Its luminescence isn't settled, since its levels aren't, so these numbers are only for information. The atoms then move, by 1.8 amu^½ Å in mass-weighted distance, and give 1.04 eV to phonons, so the emission peaks at 1.43 eV. Of that relaxation, 0.38 eV is the correction for the cell's size, mostly for the ions' polarisation beyond it. The motion and its forces are only those within the cell. By the forces that set off that motion, the phonons' mean energy is 101 meV, and so the Huang–Rhys factor is 10. That makes the band 0.76 eV wide at half its height in the cold, and 0.78 eV at 300 K. The two states' parabolas cross 0.49 eV up, which is the classical barrier to capture without light. Any error in HSE06's gap passes into these energies.", "At a charge of +2, +1, 0, −1 and −2 at least one starting structure didn't settle, or rearranged the whole cell, and is left out. Where Cr has a partly filled d or f shell, its levels are less sure, since r²SCAN misplaces such a shell."]}, "run_times": {"this_property": ["Our DFT code, r²SCAN single point (38 atoms, 24 k-points): 15 s on 4 vCPUs (Intel Xeon).", "Our DFT code, HSE06 single point with band energies (38 atoms, 18 k-points, bands at 4 k-points): 2.6 min on 16 vCPUs (Intel Xeon).", "Our DFT code, r²SCAN single point with band energies (38 atoms, 60 k-points, bands at 4 k-points): 21 s on 16 vCPUs (Intel Xeon).", "Our DFT code, r²SCAN DFPT Γ-point phonons, permittivity and Born charges with their ground state (38 atoms, 24 k-points, further k-points of its own for the field's response): 82 s on 16 vCPUs (Intel Xeon).", "pydefect, finite-size charge corrections, 5 runs: 2 to 3 s each on 4 vCPUs (AMD EPYC), summing to 11 s.", "Its runs, timed or not, include those on the perfect crystal, and any on an element, but not those behind its hull of competing phases."]}}